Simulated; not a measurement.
{"formula": "C", "space_group": "R-3m", "property": "Seebeck coefficient against doping and temperature", "of": {"carriers": "electrons"}, "method": {"name": "Boltzmann equation at a constant relaxation time, on HSE06's bands with spin–orbit coupling, as our own script fitted them to its levels and r²SCAN's", "program": "The DFT code and BoltzTraP2 26.3.1", "known_error": "In our tests on five undoped semimetals at 300 K, it had the wrong sign in two, and missed the measured coefficients by 8 to 79 μV/K, while it gave another, Fe₂VAl, a false gap of about 1 eV. In later tests with the DFT code on ScAs and WSi₂, whose bands overlap by over 1 eV, it had the right signs, and missed their small coefficients by up to 7 μV/K. In our tests on 16 doped crystals with gaps under 1 eV in r²SCAN, it missed 66 measured coefficients by 20 μV/K in the median, and nine in ten by under 70."}, "notes": ["BoltzTraP2 interpolated the bands from 309 k-points that symmetry leaves distinct, and misses further points near the edges by about 7 meV.", "Each mass is that of one parabolic band with as many electrons and the same conductivity or Seebeck coefficient. Those are of the electrons alone, and count the undoped crystal's own among them.", "The values without an axis are for grains of all orientations side by side.", "While one sign of carrier conducts, the coefficient depends on how the relaxation time changes with energy, and not on its length. The second set of values has scattering in proportion to the density of states, which in doped crystals missed measurements by more, nearly always falling short, and sometimes had the wrong sign. Among undoped semimetals it had the measured sign in CoSi, NbP, NbAs, TaAs and ScAs, but on r²SCAN's bands not in Fe₂VAl.", "Doping only moves the Fermi level in the static crystal's bands, which is crude at 10²¹ per cm³. Phonon drag and polarons are left out, and whether the crystal can be so doped or so heated isn't calculated."], "caution": "Some of these results are doubtful; see the notes after them.", "structure": {"cell": {"a": 2.455, "c": 20.621}, "sites": [["C", "6c", 0, 0, 0.0811], ["C", "6c", 0, 0, 0.2523]], "relaxed_in": "r²SCAN+rVV10", "starting_structure": "a calculated one from the Materials Project"}, "values": {"net_doping_per_cm3": [1e+18, 1e+19, 1e+20, 1e+21], "seebeck_coefficient_microvolt_per_K": {"300 K": [-6, -17, -47, null], "600 K": [-5, -12, -53, null], "900 K": [-3, -8, -46, null]}, "seebeck_coefficient_with_scattering_by_density_of_states_microvolt_per_K": {"300 K": [-30, -43, -47, null], "600 K": [-22, -28, -51, null], "900 K": [-15, -19, -39, null]}, "seebeck_coefficient_by_axis_microvolt_per_K": {"a": {"300 K": [-6, -18, -47, null], "600 K": [-5, -13, -54, null], "900 K": [-4, -9, -47, null]}, "c": {"300 K": [7, 2, -30, null], "600 K": [15, 9, -32, null], "900 K": [21, 17, -21, null]}}, "conductivity_over_relaxation_time_1e18_per_ohm_m_s": {"300 K": [18, 18, 32, null], "600 K": [26, 26, 34, null], "900 K": [34, 34, 38, null]}, "conductivity_over_relaxation_time_by_axis_1e18_per_ohm_m_s": {"a": {"300 K": [26, 26, 46, null], "600 K": [38, 38, 50, null], "900 K": [49, 49, 56, null]}, "c": {"300 K": [2.0, 2.0, 2.4, null], "600 K": [2.4, 2.4, 2.7, null], "900 K": [3.0, 2.9, 3.0, null]}}, "undoped_seebeck_coefficient_microvolt_per_K": {"300 K": -5, "600 K": -4, "900 K": -2}, "undoped_seebeck_coefficient_with_scattering_by_density_of_states_microvolt_per_K": {"300 K": -28, "600 K": -21, "900 K": -15}, "undoped_seebeck_coefficient_by_axis_microvolt_per_K": {"a": {"300 K": -5, "600 K": -4, "900 K": -3}, "c": {"300 K": 7, "600 K": 15, "900 K": 22}}, "undoped_conductivity_over_relaxation_time_1e18_per_ohm_m_s": {"300 K": 18, "600 K": 26, "900 K": 34}, "undoped_conductivity_over_relaxation_time_by_axis_1e18_per_ohm_m_s": {"a": {"300 K": 26, "600 K": 38, "900 K": 49}, "c": {"300 K": 2.0, "600 K": 2.4, "900 K": 3.0}}, "undoped_carriers_of_each_sign_per_cm3": {"300 K": 2.8e+19, "600 K": 4.6e+19, "900 K": 6.7e+19}, "fermi_level_above_the_conduction_band_bottom_eV": {"300 K": [0.04, 0.04, 0.12, null], "600 K": [0.04, 0.05, 0.13, null], "900 K": [0.04, 0.05, 0.13, null]}, "conductivity_mass_in_electron_masses": {"300 K": [0.081, 0.082, 0.092, null], "600 K": [0.092, 0.093, 0.1, null], "900 K": [0.1, 0.11, 0.11, null]}, "seebeck_mass_in_electron_masses": {"300 K": [0.55, 0.55, 0.4, null], "600 K": [0.43, 0.43, 0.36, null], "900 K": [0.38, 0.37, 0.34, null]}, "highest_power_factor_over_relaxation_time_1e10_W_per_m_K2_s": {"300 K": 7.3, "600 K": 13, "900 K": 23}, "doping_at_that_power_factor_per_cm3": {"300 K": 9e+19, "600 K": 7e+20, "900 K": 7e+20}, "seebeck_coefficient_at_that_power_factor_microvolt_per_K": {"300 K": -51, "600 K": -35, "900 K": -47}, "overlap_of_these_bands_eV": 0.06}, "ground_state": {"method": "r²SCAN+rVV10", "program": "dft", "energy_above_hull_meV_per_atom": 6, "magnetic_order": "none"}, "notes_on_the_results": {"notes": ["The bands are r²SCAN's, corrected by a fit to HSE06's own levels at 72 k-points. Near the edges the fit misses a point that is left out of it by about 7 meV, on average.", "The bands have an overlap of 0.06 eV, against an overlap of 0.04 eV in r²SCAN with spin–orbit coupling. A narrow gap or an overlap can change much with the method, and these results with it.", "Within 0.3 eV of their bottom, the conduction bands have minima at a point near k = (0.33, 0.35, 0.36) (12 valleys) and at a point near k = (0.33, 0.33, 1.11) (12 valleys, 0.01 eV higher). Here k is in the reciprocal axes of the conventional cell. Valleys with a barrier of under 15 meV between them count as one.", "If the real crystal has a gap, even HSE06 may leave it too narrow or closed, since the structure was relaxed without one, which can move the bonds that set it.", "The undoped crystal's own electrons and holes change the coefficient by 10 μV/K or more up to 10¹⁹ per cm³ at 300 K, up to 10²⁰ at 600 K and up to 10²⁰ at 900 K, and the second set's often at heavier doping and lower temperature too. Those values hang on the overlap, and on giving electrons and holes the same relaxation time.", "The undoped values hang on the overlap, and the coefficient above all on the assumption that electrons and holes have the same relaxation time.", "A null Seebeck coefficient at one doping is where the Fermi level would lie over 0.5 eV beyond the overlap, which wasn't calculated.", "The highest power factor is sought among the dopings of 10¹⁷ to 10²¹ per cm³ that give the coefficient the carriers' own sign, and leave the Fermi level within 0.5 eV of the overlap. At 600 and 900 K it is still rising at one of those limits. At 300, 600 and 900 K its coefficient is under 100 μV/K in size, so the carriers' own conduction of heat would leave a poor thermoelectric.", "The remaining notes are on the crystal's structure and ground state.", "The crystal's relaxation moved far from the starting structure.", "Another structure of this formula, a measured one (COD 1200018) in space group R-3m too but with its atoms arranged differently, lies 6 meV per atom below the crystal.", "The ground state's bands, in r²SCAN+rVV10, touch or overlap only slightly, and that functional can close a real gap."]}, "run_times": {"this_property": ["r²SCAN single point, 2 runs (4 atoms): 4 s (338 k-points) and 5 s (1,323 k-points) on 4 vCPUs (AMD EPYC).", "r²SCAN single point with band energies, 4 runs (4 atoms, 722 k-points): from 4 s (bands at 10 k-points) to 6 s (bands at 339 k-points) on 4 vCPUs (AMD EPYC), summing to 18 s.", "r²SCAN single point with band energies (4 atoms, 722 k-points, bands at 1,918 k-points): 6 s on 16 vCPUs (AMD EPYC).", "r²SCAN+SOC single point with band energies, 4 runs (4 atoms, 675 k-points): from 6 s (bands at 24 k-points) to 9 s (bands at 140 k-points) on 4 vCPUs (AMD EPYC), summing to 32 s.", "Gaussian-process model of a hybrid's correction to the bands, 3 runs: 1 to 2 s each on 4 vCPUs (AMD EPYC), summing to 5 s.", "HSE06+SOC single point with band energies, 2 runs (4 atoms, 196 k-points, light settings): 10 s (bands at 28 k-points) and 11 s (bands at 20 k-points) on 16 vCPUs (AMD EPYC).", "BoltzTraP2, band interpolation and Boltzmann transport (4 atoms, 4 bands, 309 irreducible k-points): 10 s on 4 vCPUs (AMD EPYC).", "BoltzTraP2, band interpolation and search for valleys (4 atoms, 4 bands, 309 irreducible k-points): 10 s on 4 vCPUs (AMD EPYC).", "Together these used 13 vCPU-minutes."]}}